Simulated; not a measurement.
{"formula": "ZnMnSe2", "space_group": "R3m", "property": "Bader charges", "method": {"name": "r²SCAN, with Bader's analysis of the density", "program": "our DFT code", "known_error": "In our tests on over 100 crystals, our DFT code's and VASP's mean charges of an element differed by 0.01 e in the median, and by about 0.3 e at most, in perchlorates, where our DFT code's match a calculation with all the electrons."}, "notes": ["Sites are numbered by element in the order of the structure's list, and are given only where an element's atoms differ by 0.05 e or more.", "A Bader charge is not an oxidation state: in a salt it's usually smaller, and in an alloy it also counts how the atoms share the space.", "Our own script averages the atoms' charges, and gives any maximum of the density on a bond between two like atoms of a non-metal or metalloid to those atoms.", "The remaining notes are on the crystal's structure and ground state.", "r²SCAN can choose the wrong magnetic order, or give one to a crystal that really has none."], "caution": "The crystal's structure or ground state is in some doubt; see the notes after the results.", "values": {"mean_charges_e": {"Zn": 0.84, "Mn": 1.12, "Se": -0.98}, "charges_of_unlike_sites_e": {"Se1": -0.91, "Se2": -1.05}, "mean_basin_volumes_Å3": {"Zn": 14.9, "Mn": 15.1, "Se": 32.7}}, "structure": {"cell": {"a": 4.052, "c": 20.132}, "sites": [["Zn", "3a", 0, 0, 0], ["Mn", "3a", 0, 0, 0.4994], ["Se", "3a", 0, 0, 0.3732], ["Se", "3a", 0, 0, 0.8779]], "relaxed_in": "r²SCAN", "starting_structure": "a calculated one from the Materials Project"}, "ground_state": {"method": "r²SCAN", "program": "our DFT code", "energy_above_hull_meV_per_atom": 14, "magnetic_order": "antiferromagnetic"}, "notes_on_the_results": {"notes": ["The remaining notes are on the crystal's structure and ground state.", "A non-collinear magnetic order, of which none was calculated, is likely to be lower.", "In its magnetic order, a distortion shifts atoms by up to 0.02 Å, which is averaged out in the structure that is given.", "Without a U, the gap in r²SCAN of a compound with moments on an open d shell can be several times too narrow."]}, "run_times": {"this_property": ["Our DFT code, r²SCAN single point with Bader charges (16 atoms, 128 k-points, spin-polarised): 56 s on 16 vCPUs (AMD EPYC)."]}}